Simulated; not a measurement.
{"formula": "Ce(AsO4)Br", "space_group": "C2/m", "property": "spin–orbit splittings at the band edges", "method": {"name": "r²SCAN with spin–orbit coupling", "program": "dft", "known_error": "In our tests on 11 semiconductors with no atom heavier than tellurium, r²SCAN's split-off energies were typically 5% under the measured ones (in Carrier and Wei, arXiv:cond-mat/0403409), while its gaps are usually too narrow, and its spin splittings have had only one test against measurement (Sakano et al., arXiv:1205.3005)."}, "notes": ["The bands, and so the gap, were made self-consistent with spin–orbit coupling, with no atom moved.", "The crystal has an inversion, which with time reversal keeps every level twofold, so no band's spins are split.", "Coordinates of k are in the reciprocal axes of the conventional cell."], "values": {"r²SCAN_gap_without_the_coupling_eV": 0.63, "r²SCAN_gap_with_the_coupling_eV": 0.53, "valence_top_at": "Γ", "conduction_bottom_at": "zone-boundary point k = (1, 0, 0)", "valence_spin_splitting_meV": 0, "valence_spin_splitting_coefficient_α_eV_Å": 0, "conduction_spin_splitting_meV": 0, "conduction_spin_splitting_coefficient_α_eV_Å": 0}, "structure": {"cell": {"a": 10.323, "b": 7.041, "c": 6.756, "beta": 105.21}, "sites": [["Ce", "4i", 0.2443, 0, 0.1459], ["As", "4i", 0.3654, 0, 0.7342], ["O", "4i", 0.2901, 0, 0.4833], ["O", "4i", 0.4681, 0, 0.2217], ["O", "8j", 0.1908, 0.3169, 0.1447], ["Br", "4i", 0.0183, 0, 0.7585]], "relaxed_in": "r²SCAN", "starting_structure": "a calculated one from the Alexandria database"}, "ground_state": {"method": "r²SCAN", "program": "dft", "energy_above_hull_meV_per_atom": 0, "magnetic_order": "none"}, "notes_on_the_results": {"notes": ["Without the coupling, neither edge is a threefold level that lies clear of the other bands, so no split-off energy is given.", "The remaining notes are on the crystal's structure and ground state.", "At its size, the gap in r²SCAN is typically 20 to 40% too narrow, by our tests, and can be under half the real one."]}, "run_times": {"this_property": ["r²SCAN+SOC single point with band energies (14 atoms, 75 k-points, with a search for the band edges over many further k-points): 25 s on 16 vCPUs (Intel Xeon)."]}}